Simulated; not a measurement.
{"formula": "MoP2O8", "space_group": "P2_12_12", "property": "Seebeck coefficient against doping and temperature", "of": {"carriers": "electrons"}, "method": {"name": "Boltzmann equation at a constant relaxation time, on r²SCAN's bands with spin–orbit coupling and without rVV10", "program": "The DFT code and BoltzTraP2 26.3.1", "known_error": "In our only tests with gaps over 1 eV in r²SCAN, on three oxides and TiCoSb, whose gaps reach 2.2 eV, it fell short of all 14 measured coefficients, typically by a third."}, "notes": ["BoltzTraP2 interpolated the bands from 45 k-points that symmetry leaves distinct, and misses further points near the edges by about 1 meV.", "Each mass is that of one parabolic band with as many electrons and the same conductivity or Seebeck coefficient.", "While one sign of carrier conducts, the coefficient depends on how the relaxation time changes with energy, and not on its length. The second set of values has scattering in proportion to the density of states, which in doped crystals missed measurements by more, nearly always falling short, and sometimes had the wrong sign.", "Doping only moves the Fermi level in the static crystal's bands, which is crude at 10²¹ per cm³. Phonon drag and polarons are left out, and whether the crystal can be so doped or so heated isn't calculated.", "The remaining notes are on the crystal's structure and ground state.", "In a wide-gap oxide of Ti, V, Nb, Ta, Mo or W, the gap in r²SCAN+rVV10 is typically 0 to 15% below the measured edge of absorption, by our tests."], "caution": "Some of these results are doubtful; see the notes after them.", "values": {"net_doping_per_cm3": [1e+18, 1e+19, 1e+20, 1e+21], "seebeck_coefficient_microvolt_per_K": {"300 K": [-749, -551, -354, -163], "600 K": [-798, -600, -401, -200], "900 K": [-817, -619, -420, -219]}, "seebeck_coefficient_with_scattering_by_density_of_states_microvolt_per_K": {"300 K": [-680, -482, -287, -114], "600 K": [-768, -569, -371, -177], "900 K": [-811, -613, -415, -218]}, "seebeck_coefficient_by_axis_microvolt_per_K": {"a": {"300 K": [-762, -563, -366, -176], "600 K": [-808, -609, -411, -210], "900 K": [-824, -625, -426, -225]}, "b": {"300 K": [-742, -544, -346, -153], "600 K": [-788, -590, -391, -190], "900 K": [-809, -611, -412, -210]}, "c": {"300 K": [-672, -474, -278, -108], "600 K": [-783, -585, -388, -201], "900 K": [-852, -654, -456, -266]}}, "conductivity_over_relaxation_time_1e18_per_ohm_m_s": {"300 K": [0.0039, 0.039, 0.38, 3.5], "600 K": [0.0024, 0.024, 0.24, 2.2], "900 K": [0.0017, 0.017, 0.17, 1.6]}, "conductivity_over_relaxation_time_by_axis_1e18_per_ohm_m_s": {"a": {"300 K": [0.0053, 0.053, 0.53, 4.9], "600 K": [0.0036, 0.036, 0.36, 3.4], "900 K": [0.0026, 0.026, 0.26, 2.5]}, "b": {"300 K": [0.0061, 0.061, 0.6, 5.3], "600 K": [0.0035, 0.035, 0.35, 3.1], "900 K": [0.0024, 0.024, 0.23, 2.1]}, "c": {"300 K": [0.00032, 0.0031, 0.029, 0.18], "600 K": [0.00013, 0.0013, 0.013, 0.11], "900 K": [9.8e-05, 0.00098, 0.0097, 0.09]}}, "fermi_level_above_the_conduction_band_bottom_eV": {"300 K": [-0.16, -0.1, -0.04, 0.03], "600 K": [-0.39, -0.27, -0.15, -0.02], "900 K": [-0.63, -0.45, -0.27, -0.08]}, "conductivity_mass_in_electron_masses": {"300 K": [7.2, 7.2, 7.3, 8.1], "600 K": [12, 12, 12, 13], "900 K": [17, 17, 17, 18]}, "seebeck_mass_in_electron_masses": {"300 K": [7.2, 7.2, 7.2, 6.9], "600 K": [5.3, 5.3, 5.2, 4.8], "900 K": [4.1, 4.1, 4.1, 3.8]}, "highest_power_factor_over_relaxation_time_1e10_W_per_m_K2_s": {"300 K": 9.4, "600 K": 8.9, "900 K": 7.5}, "doping_at_that_power_factor_per_cm3": {"300 K": 8e+20, "600 K": 1e+21, "900 K": 1e+21}, "seebeck_coefficient_at_that_power_factor_microvolt_per_K": {"300 K": -179, "600 K": -200, "900 K": -219}, "gap_of_these_bands_eV": 3.96}, "structure": {"cell": {"a": 4.89, "b": 7.315, "c": 7.616}, "sites": [["Mo", "2a", 0, 0, 0.2112], ["P", "4c", 0.2434, 0.8875, 0.6406], ["O", "2a", 0, 0, 0.7256], ["O", "2b", 0, 0.5, 0.2941], ["O", "4c", 0.2144, 0.8886, 0.0766], ["O", "4c", 0.2214, 0.8792, 0.4466], ["O", "4c", 0.2515, 0.2079, 0.2644]], "relaxed_in": "r²SCAN+rVV10", "starting_structure": "a calculated one from the Alexandria database"}, "ground_state": {"method": "r²SCAN+rVV10", "program": "dft", "energy_above_hull_meV_per_atom": 0, "magnetic_order": "none"}, "notes_on_the_results": {"notes": ["The electrons are so heavy that they may hop rather than move in bands, which the calculation assumes.", "The bands have a gap of 3.96 eV, against a gap of 3.98 eV without spin–orbit coupling.", "Within 0.3 eV of their bottom, the conduction bands have minima at the zone-boundary point k = (0.5, 0, 0.5) (one valley), at the zone-boundary point k = (0.5, 0, 0.5) (one valley, 0.04 eV higher) and at Γ (one valley, 0.29 eV higher). Here k is in the reciprocal axes of the conventional cell. Valleys with a barrier of under 15 meV between them count as one.", "The values without an axis are for grains of all orientations side by side. It can conduct under 5% as well along c as it does at best, so the coefficient there is of little use.", "The highest power factor is sought among the dopings of 10¹⁷ to 10²¹ per cm³ that give the coefficient the carriers' own sign, and leave the Fermi level within 0.5 eV of the gap. At 600 and 900 K it is still rising at one of those limits."]}, "run_times": {"this_property": ["r²SCAN single point, 2 runs (22 atoms): 15 s (54 k-points) and 35 s (144 k-points) on 4 vCPUs (AMD EPYC).", "r²SCAN single point with band energies (22 atoms, 54 k-points, bands at 69 k-points): 20 s on 16 vCPUs (AMD EPYC).", "r²SCAN single point with band energies, 2 runs (22 atoms, 54 k-points): 24 s (bands at 8 k-points) and 26 s (bands at 12 k-points) on 4 vCPUs (AMD EPYC).", "r²SCAN+SOC single point with band energies, 2 runs (22 atoms, 54 k-points): 60 s (bands at 36 k-points) and 67 s (bands at 49 k-points) on 16 vCPUs (Intel Xeon).", "BoltzTraP2, band interpolation and Boltzmann transport (22 atoms, 34 bands, 45 irreducible k-points): 8 s on 4 vCPUs (AMD EPYC).", "BoltzTraP2, band interpolation and search for valleys (22 atoms, 34 bands, 45 irreducible k-points): 3 s on 4 vCPUs (AMD EPYC).", "Together these used 47 vCPU-minutes."]}}